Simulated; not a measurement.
{"material": "bilayer Ta₂Se₃", "family": "van der Waals bilayers", "design": {"layer": "Ta2Se3"}, "joint": "bilayer Ta₂Se₃", "method": "Two layers in vacuum, at 0 K, with their atoms and lattice relaxed in r²SCAN+rVV10 (PAW, 500 eV, and 700 eV for the lattice). They are also pressed up to 1.2 Å closer and relaxed again, and the lower minimum is kept. Stiffnesses are those between the layers' centres of mass, with each plane of atoms free to move as a whole, and that for shear is the mean of two directions. The parted layers keep the joint's lattice. Where a crystal has two unlike gaps that alternate, only one is calculated. Band gaps are found on a k-mesh, where any spin–orbit shift is r²SCAN's, and any shift to HSE06 is interpolated from a mesh that may be coarser. Energies and forces have no spin–orbit coupling or dipole correction. No other stacking, magnetic order or charge-density wave is sought.", "check_against_measurements": {"summary": "Against the shear modes of few-layer graphene, hBN and 18 stacks of chalcogenides, measured by Raman scattering or pump and probe, the mean shear stiffness was 38% off in a change between two of them, and it met the check's bar only without Bi₂Te₃ (Zhao et al., 2014), which had been set aside beforehand. It was too low in every case, and by 26 to 62% in the tellurides, among them MnBi₂Te₄ (Bartram et al., 2022), the only magnet or ternary, and one crystal's softer direction was threefold off (Froehlicher et al., 2017). Against breathing modes the normal stiffness was too low in 17 of 20 crystals, and most of its error is from Bi₂Te₃ and MnBi₂Te₄, whose measurements others contradict. The gap was 0.15 Å wider on average than 26 bulk crystals' (Crystallography Open Database), or 0.08 Å without the four whose outermost atoms are pnictogens. The work of separation missed its bar, and at 0.19 J/m² off in a change did no better than predicting none.", "properties": {"shear stiffness": {"bar": "met", "least_change_taken_as_resolved": "40%"}, "normal stiffness": {"bar": "missed, with an error in a change of 76% on all 20 crystals, against a bar of 28%, and 104% for predicting no change", "least_change_taken_as_resolved": "80%"}, "gap between the layers": {"bar": "missed, with an error in a change of 0.33 Å, against a bar of 0.15, and 0.64 for predicting no change", "least_change_taken_as_resolved": "0.35 Å"}}, "failed": {"work of separation": "an error in a change of 0.19 J/m², against a bar of 0.10 and 0.19 for predicting no change"}}, "start": "The layers began as they lie in a library's structure of the crystal, which a learned potential had relaxed. The library doesn't list that structure as measured. Their gap began at 2.56 Å. Once relaxed, they were pressed 1.2 Å closer and relaxed again, which led to the same energy, within 0.002 J/m².", "spins": "The calculation has no spin polarisation.", "k_mesh": [16, 6], "values": {"normal_stiffness_GPa_per_nm": 63.4, "breathing_mode_per_cm": 24.4, "breathing_mode_share_of_rigid_motion": 1.0, "shear_stiffness_GPa_per_nm": 14.6, "shear_modes_per_cm": [10.1, 13.1], "gap_between_outermost_nuclei_angstrom": 2.082, "nearest_atoms": "Se–Se", "nearest_distance_angstrom": 3.61, "work_of_separation_J_per_m2": 0.331, "rigid_pull_angstrom_and_J_per_m2": [[-0.361, 0.0629], [-0.181, 0.0131], [-0.001, 0.0], [0.179, 0.0088], [0.359, 0.0298], [0.539, 0.0564], [0.719, 0.0846], [0.899, 0.1122], [1.079, 0.1378]], "one_layer_as_it_lies_in_the_joint": {"method": "HSE06 plus r²SCAN's spin–orbit shift", "band_gap_eV": 0.37}, "bilayer": {"method": "HSE06 plus r²SCAN's spin–orbit shift; so small a gap may close between the mesh's points", "band_gap_eV": 0.19}}, "structure_before_relaxing": {"lattice_angstrom": [[3.3336, 0.0, 0.0], [-1.6668, 9.9965, 0.0], [0.0, 0.0, 25.92]], "symbols": ["Ta", "Se", "Ta", "Ta", "Se", "Se", "Se", "Se", "Ta", "Se", "Ta", "Se", "Ta", "Ta", "Se", "Se", "Se", "Se", "Ta", "Se"], "positions_angstrom": [[1.667, 1.407, 9.569], [0.0, 0.199, 7.786], [0.0, 3.946, 9.946], [0.0, 8.59, 9.209], [1.667, 3.512, 7.958], [1.667, 2.961, 11.678], [1.667, 9.797, 10.992], [0.0, 6.485, 10.82], [1.667, 6.05, 8.832], [0.0, 7.036, 7.1], [0.0, 1.861, 16.711], [1.667, 0.654, 14.928], [1.667, 4.4, 17.088], [1.667, 9.044, 16.351], [0.0, 3.966, 15.1], [0.0, 3.415, 18.82], [1.667, 0.255, 18.134], [1.667, 6.939, 17.962], [0.0, 6.505, 15.974], [1.667, 7.49, 14.242]], "layer": [0, 0, 0, 0, 0, 0, 0, 0, 0, 0, 1, 1, 1, 1, 1, 1, 1, 1, 1, 1]}, "structure": {"lattice_angstrom": [[3.33, 0.0, 0.0], [-1.6651, 9.9154, 0.0], [0.0, 0.0, 25.92]], "symbols": ["Ta", "Se", "Ta", "Ta", "Se", "Se", "Se", "Se", "Ta", "Se", "Ta", "Se", "Ta", "Ta", "Se", "Se", "Se", "Se", "Ta", "Se"], "positions_angstrom": [[1.665, 1.547, 9.816], [0.0, 0.382, 8.028], [0.0, 4.06, 10.242], [0.0, 8.656, 9.387], [1.665, 3.603, 8.283], [1.665, 3.08, 11.92], [1.665, 9.826, 11.179], [0.0, 6.582, 10.877], [1.665, 6.142, 8.91], [0.0, 7.157, 7.255], [0.0, 1.709, 16.534], [1.665, 0.54, 14.742], [1.665, 4.224, 17.011], [1.665, 8.819, 16.105], [0.0, 3.783, 15.044], [0.0, 3.209, 18.666], [1.665, 0.068, 17.893], [1.665, 6.762, 17.638], [0.0, 6.306, 15.679], [1.665, 7.286, 14.001]], "layer": [0, 0, 0, 0, 0, 0, 0, 0, 0, 0, 1, 1, 1, 1, 1, 1, 1, 1, 1, 1]}, "run_times": ["r²SCAN+rVV10 relaxation of the lattice in the DFT code, 2 runs (20 atoms): 477 to 1,637 s each on 16 vCPUs (AMD EPYC, Intel Xeon).", "r²SCAN+rVV10 relaxation, 3 runs (10 to 20 atoms): 65 to 99 s each on 16 vCPUs (AMD EPYC, Intel Xeon).", "r²SCAN+rVV10 single points, 15 runs (20 atoms): 64 to 1,545 s each on 16 vCPUs (AMD EPYC, Intel Xeon).", "r²SCAN+rVV10 band edges, 4 runs (10 to 20 atoms): 16 to 99 s each on 16 vCPUs (AMD EPYC, Intel Xeon).", "r²SCAN spin–orbit band edges (10 atoms): 391 s on 16 vCPUs (Intel Xeon).", "HSE06 band edges, 2 runs (10 to 20 atoms): 359 to 1,488 s each on 16 vCPUs (AMD EPYC, Intel Xeon).", "r²SCAN spin–orbit band edges (20 atoms): 247 s on 60 vCPUs (AMD EPYC)."]}